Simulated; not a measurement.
{"capacitor": "A film of polar (Pca2₁) Hf₀.₅Zr₀.₅O₂ (111), 4 cation planes thick, at the polar bulk's lattice, between Ru(0001) electrodes", "model": "It's a periodic stack at 0 K, which starts as one domain with abrupt, coherent interfaces, though the search may move their outermost anions. One slab of the electrode joins the film's top to the next image's bottom, which shorts the capacitor. The cell's area is 45.3 Å², each plane has 4 of the film's cations, and the electrodes are strained onto it. The alloy is one ordered arrangement, with the same composition in every layer, so its gap can differ from a random alloy's. Unless a change is named, the film starts stoichiometric, with each face ending in a whole plane of O, one for each outermost cation. Its polar axis is at about 55° to its normal. Polarisation is counted from the cubic fluorite's, with every O kept between its two planes of cations.", "method": "Plane-wave PAW DFT in VASP 6.6.1 at 520 eV, with 4 irreducible k-points, Gaussian smearing of 0.15 eV and no spin. For each face the learned potential PET-MAD proposed structures, from a basin-hopping search of the registry and the outermost atoms' places, at one orientation of the electrode. Where it found several low ones, they were ranked by three DFT steps each, in a film of 4 cation planes whose middle was held as in the bulk. The whole stack's atoms and its third cell vector were then relaxed in r²SCAN+rVV10, with PET-MAD proposing the steps. Every other method is a single point on that structure. A barrier is the distance from the Fermi level to the film's band edge, extrapolated to its outermost cations along the straight line of the electrostatic potential at its middle's atoms, whose slope is the field. In a polar (001) fluorite that line is fitted with a tail from each face, which falls to 31% a plane, so its field is the one that the middle would have without the faces' distortions. r²SCAN+rVV10's edges are those of a crystal that repeats the film's middle, on a Γ-centred mesh and without spin–orbit coupling. Each other method's edges are those, moved by its difference from r²SCAN+rVV10 in the bulk. r²SCAN+rVV10, PBEsol, LDA and RPBE, whose gaps are too small, are each self-consistent in the whole stack. The values with HSE06's edges keep r²SCAN+rVV10's potential and Fermi level in the stack. The polarisation is the Berry phase of the crystal that repeats the middle, and the displacement field adds the electrons' response to the film's field, by PBEsol's optical permittivity. A layer's offset is null where it lacks a fifth or more of the bulk's anions. A contact is a pair within 1.2 times the sum of its covalent radii, and isn't a bond where anions lie between two metals.", "known_errors": "These ideal interfaces miss our marks against measured ones, which are rough, oxidised and full of defects. Our 52 barriers with HSE06's edges are a mean of 0.6 eV (28%) off, counting three that we couldn't calculate as wholly wrong, and their changes between electrodes 0.47 eV (94%), with 71% of signs right. In GaN the Fermi level always came out too near the valence band, by up to 1.2 eV. In our own tests, HSE06 in the whole stack differed from its edges alone by a mean of 0.15 eV, and by up to 0.7 (25%). An electrode twice as thick moved two stacks' barriers by up to 0.07 eV (3%), and Quantum ESPRESSO matched VASP's PBEsol barriers to a mean of 0.01 eV (under 1%). The barriers' changes on switching also miss our mark. Eight are a mean of 0.7 eV (130%) from measured ones, which is worse than guessing no change. SrRuO₃'s screening length on BaTiO₃ is 2.1 and 3.4 times two measured ones. An electrode twice as thick moved two stacks' changes by 0.05 eV (14 and 10%). Faces of nearly the same energy can have very different barriers, and the search can miss a lower one. Between HfO₂, Hf₀.₅Zr₀.₅O₂ and ZrO₂ on one electrode, beyond the usual shift between those films, 30% of the barriers differed by over 0.25 eV (14% of their mean), and the worst by 2.5 eV, which can reverse the change on switching. So such a difference may come from the face that was found, and not from the film or electrode.", "numerical_checks": "The relaxation took 5 DFT points, and left a largest force of 0.029 eV/Å. A single point with spin ended with no moment over 0.05 µB.", "doubts": ["Some of these results are doubtful; see the notes after them."], "the_film's_bulk": {"lattice": "stress-free", "atoms_in_its_cell": 12, "that_cell's_r²SCAN+rVV10_edges_A": [5.245, 5.035, 5.057], "angles_deg": [90.0, 90.0, 90.0], "gaps_eV": {"r²SCAN+rVV10": 4.59, "PBEsol": 4.03, "LDA": 3.97, "RPBE": 4.14, "TASK": 5.33, "HSE06": 5.75}, "the_polar_phase's_r²SCAN+rVV10_polarisation_across_the_film_uC_per_cm2": 31.9, "its_PBEsol_optical_permittivity": 5.31}, "the_electrodes": {"crystal": "hcp Ru", "face": "Ru(0001)", "r²SCAN+rVV10_bulk_a_b_c_A": [2.699, 2.699, 4.255], "principal_strains_to_fit_the_film_percent": [2.6, -0.1], "atomic_planes": 6, "atoms_in_its_first_plane": {"Ru": 7}}, "polarised_upwards": {"outcome": "It stays polar, with 114% of the bulk's polarisation across its middle.", "between_the_outermost_cation_planes_A": 8.84, "r²SCAN+rVV10_in_the_middle": {"upward_polarisation_of_its_structure_at_no_field_uC_per_cm2": 36.4, "strain_across_the_film_percent": 0.1}, "r²SCAN+rVV10_cation_planes_from_the_bottom": {"height_A": [0.0, 2.96, 5.91, 8.84], "cations'_offset_above_their_layer's_anions_A": [0.17, 0.19, 0.18, 0.23], "that_offset_in_the_bulk_A": [0.17, 0.17, 0.17, 0.17], "states_at_the_Fermi_level_per_eV_and_cation": [0.091, 0.0057, 0.0066, 0.13], "nearest_phase_of_each_layer": ["polar upwards", "polar upwards", "polar upwards", "polar upwards, but distorted"], "cations'_mean_Bader_charge_e": [2.57, 2.67, 2.67, 2.51]}, "r²SCAN+rVV10_interfaces": {"bottom": {"outermost_cations_to_the_electrode's_first_plane_A": 2.9, "that_plane's_buckling_A": 0.15, "outermost_non-metals'_heights_beyond_those_cations_A": {"O": [0.73, 0.79, 0.84, 0.99]}, "contacts_from_the_film_to_the_electrode": [{"pair": "O–Ru", "per_nm2": 11.0, "shortest_and_mean_A": [1.98, 2.18]}, {"pair": "Zr–Ru", "per_nm2": 17.7, "shortest_and_mean_A": [2.98, 3.45]}, {"pair": "Hf–Ru", "per_nm2": 15.5, "shortest_and_mean_A": [3.0, 3.43]}], "Bader_charge_of_the_electrode's_nearer_half_e_per_nm2": 1.39, "outermost_non-metals'_mean_Bader_charges_e": {"O": -1.24}, "search": "Of 192 structures relaxed on PET-MAD, no other was distinct and low enough to try in DFT."}, "top": {"outermost_cations_to_the_electrode's_first_plane_A": 2.8, "that_plane's_buckling_A": 0.16, "outermost_non-metals'_heights_beyond_those_cations_A": {"O": [-0.33, 0.65, 0.73, 0.79]}, "contacts_from_the_film_to_the_electrode": [{"pair": "O–Ru", "per_nm2": 6.6, "shortest_and_mean_A": [2.04, 2.09]}, {"pair": "Zr–Ru", "per_nm2": 17.7, "shortest_and_mean_A": [2.95, 3.4]}, {"pair": "Hf–Ru", "per_nm2": 13.3, "shortest_and_mean_A": [2.98, 3.29]}], "Bader_charge_of_the_electrode's_nearer_half_e_per_nm2": -0.8, "outermost_non-metals'_mean_Bader_charges_e": {"O": -1.27}, "search": "PET-MAD relaxed 192 structures, and DFT tried 4. In J/m² over the chosen one they had 0.00, 0.05, 0.06, 0.30 in r²SCAN+rVV10, roughly, and 0.00, 0.02, 0.09, 0.31 on PET-MAD."}}, "r²SCAN+rVV10_structure": {"formula": "O32Hf8Zr8Ru42", "cell_A": [[-3.486, 6.227, 0.0], [-7.27, 0.0, 0.0], [1.378, -2.82, 24.953]], "atoms_x_y_z_A": "Ru -5.85 2.94 -7.05; Ru -3.80 1.16 -7.04; Ru -6.43 0.26 -7.03; Ru -7.89 4.71 -7.03; Ru -1.21 2.05 -7.03; Ru -5.25 5.62 -7.02; Ru -3.22 3.84 -7.02; Ru -4.30 2.66 -4.96; Ru -8.34 6.22 -4.95; Ru -6.92 1.77 -4.95; Ru -6.31 4.42 -4.93; Ru -2.26 0.86 -4.90; Ru -8.97 3.53 -4.90; Ru -3.71 5.32 -4.87; Ru -5.82 2.94 -2.96; Ru -7.86 4.70 -2.95; Ru -3.80 1.14 -2.93; Ru -6.33 0.37 -2.91; Ru -1.19 1.99 -2.89; Ru -3.28 3.82 -2.84; Ru -5.33 5.58 -2.80; O -7.82 4.45 -0.99; O -1.09 1.62 -0.84; O -5.66 1.07 -0.79; O -3.30 4.19 -0.73; O -5.47 5.34 -0.44; Hf -3.54 6.19 -0.11; Zr -5.20 3.18 -0.06; Zr -7.35 6.21 -0.03; Hf -8.96 3.23 0.20; O -3.52 2.00 0.52; O -9.05 5.39 0.95; O -6.95 2.95 1.00; O -0.66 0.41 1.74; O -4.59 3.78 1.95; O -6.82 6.23 2.09; O -1.87 3.21 2.30; O -5.48 1.19 2.76; Hf -3.57 2.04 2.78; Zr -7.30 2.10 2.93; Zr -8.68 5.29 3.02; Hf -5.18 5.36 3.12; O -6.94 4.12 3.53; O -1.78 1.21 3.85; O -3.23 5.13 3.92; O -4.14 2.56 4.66; O -8.04 5.91 4.93; O -6.83 2.09 5.09; O -5.35 5.34 5.26; O -8.97 3.30 5.67; Hf -7.03 4.15 5.73; Zr -3.53 4.20 5.86; Zr -1.40 1.17 5.96; Hf -5.16 1.25 6.09; O -10.38 6.22 6.52; O -5.29 3.34 6.80; O -3.21 1.13 6.89; O -7.72 4.81 7.49; O -7.96 1.81 7.88; O -3.11 4.18 8.00; O -5.32 1.27 8.28; O -5.14 5.54 8.51; Hf -7.03 0.05 8.70; Zr -3.53 0.04 8.84; Zr -4.85 3.31 8.90; Hf -8.67 3.37 8.92; O -3.04 2.13 9.49; O -6.75 3.70 9.57; O -8.83 5.39 9.63; Ru -2.43 2.42 11.55; Ru -6.90 3.40 11.60; Ru -7.60 0.71 11.62; Ru -9.02 5.24 11.65; Ru -4.37 4.34 11.65; Ru -4.95 1.62 11.68; Ru -6.35 6.08 11.70; Ru -8.54 3.67 13.63; Ru -3.88 2.81 13.68; Ru -6.51 1.90 13.68; Ru -5.91 4.56 13.70; Ru -4.45 0.13 13.70; Ru -3.31 5.48 13.70; Ru -1.84 1.02 13.70; Ru -7.00 3.39 15.77; Ru -2.32 2.52 15.77; Ru -9.02 5.16 15.78; Ru -4.95 1.62 15.78; Ru -4.36 4.28 15.79; Ru -6.39 6.06 15.79; Ru -7.57 0.73 15.79"}}, "notes_on_the_results": {"doubts": ["The film is too thin to have a bulk-like middle, so no barrier or field is given, and its polarisation is rough."]}, "run_times": ["r²SCAN+rVV10 relaxation of the film's bulk crystal in VASP (12 atoms): 830 s on 32 vCPUs (AMD EPYC).", "r²SCAN+rVV10, PBEsol, LDA, RPBE, TASK band edges of the film's bulk crystal in VASP (12 atoms): 117 s on 32 vCPUs (AMD EPYC).", "HSE06 band edges of the film's bulk crystal in VASP (12 atoms): 3,415 s on 32 vCPUs (AMD EPYC).", "r²SCAN+rVV10 Berry phases and PBEsol optical permittivity of the film's bulk crystal in VASP (12 atoms): 938 s on 32 vCPUs (AMD EPYC).", "r²SCAN+rVV10 relaxation of an electrode's bulk crystal in VASP (2 atoms): 217 s on 16 vCPUs (AMD EPYC).", "search for an interface's structure with the learned potential PET-MAD, 2 runs (78 atoms): 348 to 415 s each on 32 vCPUs (AMD EPYC).", "first relaxation of a capacitor with the learned potential PET-MAD, 4 runs (90 atoms): 17 to 21 s each on 8 vCPUs (AMD EPYC, Intel Xeon).", "r²SCAN+rVV10 relaxation of a capacitor in VASP, with steps from PET-MAD, 5 runs (90 atoms): 1,007 to 1,980 s each on 32 vCPUs (AMD EPYC).", "r²SCAN+rVV10 single point of a capacitor in VASP, with Bader charges by critic2 (90 atoms): 728 s on 32 vCPUs (AMD EPYC).", "PBEsol, LDA, RPBE single points of a capacitor in VASP (90 atoms): 981 s on 32 vCPUs (AMD EPYC).", "PBEsol single point of a capacitor in VASP (90 atoms): 850 s on 32 vCPUs (AMD EPYC).", "r²SCAN+rVV10 single point of a capacitor with spin in VASP (90 atoms): 1,371 s on 32 vCPUs (Intel Xeon).", "TASK single point of a capacitor in VASP (90 atoms): 573 s on 32 vCPUs (AMD EPYC).", "r²SCAN+rVV10 band edges and Berry phase of a crystal that repeats the film's middle in VASP (12 atoms): 84 s on 32 vCPUs (AMD EPYC)."]}